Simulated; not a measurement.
{"formula": "ScNi2B2C", "space_group": "I4/mmm", "property": "Bader charges", "method": {"name": "r²SCAN, with Bader's analysis of the density", "program": "our DFT code", "known_error": "In our tests on over 100 crystals, our DFT code's and VASP's mean charges of an element differed by 0.01 e in the median, and by about 0.3 e at most, in perchlorates, where our DFT code's match a calculation with all the electrons."}, "notes": ["A Bader charge is not an oxidation state: in a salt it's usually smaller, and in an alloy it also counts how the atoms share the space.", "Our own script averages the atoms' charges, and gives any maximum of the density on a bond between two like atoms of a non-metal or metalloid to those atoms.", "Electrons between the atoms, as in an electride, count as an atom's unless the density has a maximum there."], "structure": {"cell": {"a": 3.363, "c": 10.609}, "sites": [["Sc", "2a", 0, 0, 0], ["Ni", "4d", 0, 0.5, 0.25], ["B", "4e", 0, 0, 0.3605], ["C", "2b", 0, 0, 0.5]], "relaxed_in": "r²SCAN", "starting_structure": "a calculated one, made by putting other elements into a structure from the Materials Project or the Crystallography Open Database and relaxing it with the learned potential PET-OMat"}, "values": {"mean_charges_e": {"Sc": 1.76, "Ni": -0.13, "B": 0.53, "C": -2.57}, "mean_basin_volumes_Å3": {"Sc": 9.9, "Ni": 11.5, "B": 6.3, "C": 14.4}}, "ground_state": {"method": "r²SCAN", "program": "our DFT code", "energy_above_hull_meV_per_atom": 0, "magnetic_order": "none"}, "run_times": {"this_property": ["Our DFT code, r²SCAN single point with Bader charges (6 atoms, 1,728 k-points): 17 s on 4 vCPUs (AMD EPYC)."]}}